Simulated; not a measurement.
{"formula": "AgVO(AsO4)", "space_group": "C2/c", "property": "altermagnetism and spin splitting", "method": {"name": "r²SCAN+U (U = 1 eV on V)", "program": "dft", "known_error": "Its classing of a given order agreed with a second analysis for all 137 antiferromagnets in our tests, so it is as sure as the calculated order and structure."}, "notes": ["These values belong to the calculated collinear order, which may well not be the real one, and another order would have others.", "The remaining notes are on the crystal's structure and ground state.", "r²SCAN+U can choose the wrong magnetic order, or give one to a crystal that really has none.", "A U can give moments to a compound with one d electron that really has none, as it does the metal SrVO₃, and VO₂, whose ions really pair."], "caution": "The crystal's structure or ground state is in some doubt; see the notes after the results.", "values": {"is_altermagnet": false, "largest_spin_moment_within_a_sphere_μB": 0.84, "best_other_order_less_best_altermagnet_meV_per_magnetic_atom": -9.0}, "structure": {"cell": {"a": 6.691, "b": 8.902, "c": 7.015, "beta": 113.73}, "sites": [["Ag", "4e", 0, 0.3289, 0.25], ["V", "4a", 0, 0, 0], ["As", "4e", 0, 0.6864, 0.25], ["O", "4e", 0, 0.0547, 0.25], ["O", "8f", 0.1081, 0.2047, 0.6161], ["O", "8f", 0.1913, 0.4282, 0.9176]], "relaxed_in": "r²SCAN+U (U = 1 eV on V)", "starting_structure": "a calculated one from the Alexandria database"}, "ground_state": {"method": "r²SCAN+U", "program": "dft", "energy_above_hull_meV_per_atom": 14, "magnetic_order": "antiferromagnetic", "kind_of_order_is_decided_in_this_method": false}, "notes_on_the_results": {"notes": ["In the calculated order, spins are parallel out to 3.51 Å, and opposed in all of the V–V pairs at 5.57 Å and in all at 5.82 Å. The real crystal's pattern can be another.", "It isn't an altermagnet, since a translation takes one spin's atoms to the other's, which makes the two spins' bands the same at every k-point. Of the orders that were searched, the best altermagnet lies 9 meV per V higher. That compares the best order of each sort on the structure and k-points of the search's rougher runs, and so leaves out what each gains by relaxing.", "The remaining notes are on the crystal's structure and ground state.", "The crystal lies 14 meV per atom above another structure of this formula, one built by analogy with a form of NaVAsO₅, in space group P2_1/c.", "The magnetic order is undecided, since the lowest states are too close to rank with confidence."]}}